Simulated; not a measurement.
{"formula": "LaPt2Ge2", "space_group": "P4/nmm", "property": "surface energy and work function", "of": {"face": "(1 0 1)", "terminations": ["2 La, with PtGe at 1.01 Å beneath it as cut", "PtGe, with PtGe at 0.50 Å and PtGe at 1.52 Å beneath it as cut"]}, "method": {"name": "r²SCAN on a slab", "program": "dft", "known_error": "In our r²SCAN tests, work functions were 0.2 eV too low on average and up to 0.7 (37 faces of 16 crystals), and five elements' mean surface energies within 21% of measurement; compounds' are untested."}, "notes": ["The surface stress is rough: in our test on one face of a metal, it went from 0.8 to 1.9 N/m with the mesh and the thickness.", "The cut breaks 16.6 La–Ge (3.29 to 3.37 Å), 16.6 La–Pt (3.36 Å), 8.3 Pt–Ge (2.52 to 2.55 Å) and 4.2 Pt–Pt (3.13 Å) bonds per nm², for the two new faces together.", "The slab's two sides differ, so its energy and stress are their means, and any pair of numbers is in the order of the terminations.", "The slab is bare and stoichiometric. A learned potential (PET-OMat) chose its cut and starting positions, from which r²SCAN relaxed it, with its middle held. A reconstruction may have been missed, and no other thickness was tried.", "The values leave out spin–orbit coupling.", "The remaining notes are on the crystal's structure and ground state.", "A real form can lie above another if it is made at high pressure or temperature. DFT can also misrank two forms, as r²SCAN puts rutile above anatase, and hcp Co above bcc."], "caution": "The crystal's structure or ground state is in some doubt; see the notes after the results.", "structure": {"origin_choice": 2, "cell": {"a": 4.424, "c": 9.946}, "sites": [["La", "2c", 0.25, 0.25, 0.2547], ["Pt", "2a", 0.75, 0.25, 0], ["Pt", "2c", 0.25, 0.25, 0.6208], ["Ge", "2b", 0.75, 0.25, 0.5], ["Ge", "2c", 0.25, 0.25, 0.8719]], "relaxed_in": "r²SCAN", "starting_structure": "a calculated one from the Materials Project", "slab": {"atoms": 30, "thickness_A": 12.1, "surface_cell": {"a": 4.42, "b": 10.89, "gamma": 90.0}}}, "values": {"mean_surface_energy_J_per_m2": 1.23, "work_function_eV": [2.17, 4.79], "mean_tensile_surface_stress_averaged_over_directions_N_per_m": 1.0, "outer_atoms_move_out_from_slab_middle_A": [{"La": -0.34}, {"Pt": -0.52, "Ge": -0.05}]}, "ground_state": {"method": "r²SCAN", "program": "dft", "energy_above_hull_meV_per_atom": 12, "magnetic_order": "none"}, "notes_on_the_results": {"notes": ["Another cut of this face gives 1.19 J/m².", "The remaining notes are on the crystal's structure and ground state.", "The crystal lies 12 meV per atom above another structure of this formula, one from the Materials Project in space group P2_1/c."]}, "run_times": {"this_property": ["The learned potential PET-OMat, first guess at the structure, which DFT may not use (10 atoms): 9 s on 4 vCPUs (AMD EPYC).", "The learned potential PET-OMat, screening and relaxations of candidate slabs, 4 runs (at most 112 atoms): from 29 s (1 face) to 3.9 min (13 faces) on 16 vCPUs (AMD EPYC), summing to 6.5 min.", "r²SCAN relaxation in a fixed cell, 4 runs (cell with vacuum): from 25 s (20 atoms, 81 k-points, 4 steps) to 78 s (30 atoms, 36 k-points, 6 steps) on 16 vCPUs (AMD EPYC), summing to 3.3 min.", "r²SCAN single point, 7 runs: from 13 s (10 atoms, 1,183 k-points) to 56 s (30 atoms, 78 k-points, cell with vacuum) on 16 vCPUs (AMD EPYC), summing to 3.9 min.", "Together these used 3.7 vCPU-hours.", "These runs were for 4 cuts of its faces together."]}}